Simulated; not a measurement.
{"formula": "Co2Pt", "space_group": "I4_1/amd", "property": "magnetic moments under pressure", "method": {"name": "r²SCAN, from cells of slightly less and more volume with the shape and atoms relaxed, at 0 K", "program": "dft", "known_error": "In our tests of r²SCAN on three strongly magnetic metals, the net moment's fall with pressure was within 12% of the measured one in two of them, but three times too small in YFe₂, and in 29 crystals whose d ln m/d ln V was 1 or more, another meta-GGA found no magnetic order in half, and typically differed by a factor of two in the rest."}, "notes": ["The values leave out spin–orbit coupling.", "The remaining notes are on the crystal's structure and ground state.", "r²SCAN puts the magnetic metals Cr, Fe and Co too low in energy beside many of their compounds, so one that has been made can seem unstable, most of all where that element is among its competing phases.", "r²SCAN can give a metal moments that are too large, or that the real one lacks, and can choose the wrong order."], "structure": {"origin_choice": 2, "cell": {"a": 3.725, "c": 21.702}, "sites": [["Co", "8e", 0, 0.25, 0.1252], ["Co", "8e", 0, 0.25, 0.297], ["Pt", "8e", 0, 0.25, 0.7939]], "relaxed_in": "r²SCAN", "starting_structure": "a calculated one from the Alexandria database"}, "values": {"log_moment_slope_with_log_volume": 0.31, "hydrostatic_bulk_modulus_GPa": 223}, "ground_state": {"method": "r²SCAN", "program": "dft", "energy_above_hull_meV_per_atom": 29, "magnetic_order": "ferromagnetic"}, "notes_on_the_results": {"notes": ["With 2% less and more volume (steps of 0.02 in ln V), and the shape and atoms relaxed, in the same magnetic order, the pressure changes by +4.70 and −4.22 GPa, which is a bulk modulus of 223 GPa. Each 1% of volume changes a by 0.39% and c by 0.22%.", "The integral of the spin density's size, which is 1.62 μB per atom, changes by −0.63% when squeezed and by +0.62% when stretched, so d ln m/d ln V is 0.31. The net moment changes by −0.021 and +0.022 μB per formula unit."]}, "run_times": {"this_property": ["r²SCAN relaxation in a fixed cell, 7 runs (12 atoms, 675 k-points, spin-polarised): from 27 s to 55 s (both of those: 2 steps) on 16 vCPUs (Intel Xeon), summing to 5.2 min."]}}